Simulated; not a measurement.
{"formula": "SrCa2P", "space_group": "R-3m", "property": "Bader charges", "method": {"name": "r²SCAN+rVV10, with Bader's analysis of the density", "program": "our DFT code", "known_error": "In our tests on over 100 crystals, our DFT code's and VASP's mean charges of an element differed by 0.01 e in the median, and by about 0.3 e at most, in perchlorates, where our DFT code's match a calculation with all the electrons."}, "notes": ["A Bader charge is not an oxidation state: in a salt it's usually smaller, and in an alloy it also counts how the atoms share the space.", "Our own script averages the atoms' charges, and gives any maximum of the density on a bond between two like atoms of a non-metal or metalloid to those atoms."], "caution": "Some of these results are doubtful; see the notes after them.", "values": {"mean_charges_e": null}, "structure": {"cell": {"a": 4.235, "c": 30.558}, "sites": [["Sr", "3a", 0, 0, 0], ["Ca", "6c", 0, 0, 0.2135], ["P", "3b", 0, 0, 0.5]], "relaxed_in": "r²SCAN+rVV10", "starting_structure": "a calculated one from the Alexandria database"}, "ground_state": {"method": "r²SCAN+rVV10", "program": "our DFT code", "energy_above_hull_meV_per_atom": 114, "magnetic_order": "ferromagnetic", "kind_of_order_is_decided_in_this_method": false}, "notes_on_the_results": {"notes": ["A run for this analysis departs from the ground state's: a moment differs by 0.85 μB. So one of the two isn't converged, or they are in different states. For that reason its figures, which follow, don't count as the crystal's values.", "Bader charges, in e, as each element's mean: Ca +1.34 and P −2.16.", "The density has maxima away from the nuclei, whose 0.49 electrons per formula unit belong to no atom.", "Some are so faint that a small change of the density could remove them. Sr has −0.03 e with them and about −0.40 without, so its charge is not settled.", "The atoms' regions have mean volumes, in Å³, of: Sr 62.9, Ca 18.9 and P 45.0. They leave out 8% of the cell, where the density is under 0.001 electrons per bohr³ or belongs to no atom.", "The remaining notes are on the crystal's structure and ground state.", "The magnetic order is undecided, since no order with opposed spins was tried. DFT often gives a metal weak moments that the real one lacks, so this one's may not be real."]}, "run_times": {"this_property": ["Our DFT code, r²SCAN+rVV10 single point with Bader charges, 2 runs (4 atoms, 1,728 k-points, spin-polarised): 48 to 54 s each on 16 vCPUs (AMD EPYC)."]}}